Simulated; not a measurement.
{"formula": "CaLa2In3Te6", "space_group": "C2/m", "property": "plasma frequency and Fermi velocity", "method": {"name": "r²SCAN+rVV10", "program": "The DFT code and BoltzTraP2 26.3.1", "known_error": "In our tests on 28 metals, its plasma frequencies missed the measured ones by 13% in the median and were mostly too high, most of all in the magnets Fe and FeSn, at 1.7 and 2.6 times the measured."}, "notes": ["BoltzTraP2 interpolated the bands from 384 irreducible k-points. The sums over the Fermi surface are at 300 K, without spin–orbit coupling. The plasma frequency is Drude's, unscreened. All electrons are taken to have one mean free path λ, which isn't calculated. Correlations that make electrons heavier are left out."], "values": {"plasma_frequency_eV": 1.73, "rms_fermi_velocity_1e5_m_per_s": 3.07, "resistivity_times_mean_free_path_1e-16_ohm_m2": 54.2, "lowest_plasma_frequency_eV": 1.52, "highest_plasma_frequency_eV": 1.85, "resistivity_times_mean_free_path_along_best_axis_1e-16_ohm_m2": 47.5, "resistivity_times_mean_free_path_along_worst_axis_1e-16_ohm_m2": 66.4}, "structure": {"cell": {"a": 20.354, "b": 4.523, "c": 9.379, "beta": 106.46}, "sites": [["Ca", "2a", 0, 0, 0], ["La", "4i", 0.3355, 0, 0.6725], ["In", "2c", 0, 0, 0.5], ["In", "4i", 0.3356, 0, 0.1662], ["Te", "4i", 0.164, 0, 0.0859], ["Te", "4i", 0.1689, 0, 0.5755], ["Te", "4i", 0.4978, 0, 0.756]], "relaxed_in": "r²SCAN+rVV10", "starting_structure": "a calculated one from the Alexandria database"}, "ground_state": {"method": "r²SCAN+rVV10", "program": "dft", "energy_above_hull_meV_per_atom": 139, "magnetic_order": "none"}, "notes_on_the_results": {"notes": ["The plasma frequency is 1.85 eV along b, 1.81 at 8° from [10−1] and 1.52 at 29° from the normal to the ab plane, with a root mean square of 1.73. On their own k-mesh, these sums have 0.42 states per eV and atom at the Fermi level.", "The resistivity times λ is 47.5 × 10⁻¹⁶ Ω m² along b, 51.9 at 2° from [10−1] and 66.4 at 23° from the normal to the ab plane, with a harmonic mean of 54.2."]}, "run_times": {"this_property": ["r²SCAN+rVV10 single point with band energies, 5 runs (12 atoms, 135 k-points): from 18 s (bands at 384 k-points) to 67 s (bands at 320 k-points) on 16 vCPUs, summing to 3.5 min.", "BoltzTraP2, band interpolation and Boltzmann transport, 3 runs (12 atoms, 3 bands): from 3 s (58 irreducible k-points) to 3 s (384 irreducible k-points) on 4 vCPUs (AMD EPYC), summing to 9 s.", "Together these used 57 vCPU-minutes."]}}